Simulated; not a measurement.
{"formula": "FeRhSb6", "space_group": "C2/m", "property": "orbital make-up of the electronic states", "method": {"name": "r²SCAN, with Löwdin's projections of the states", "program": "our DFT code", "known_error": "In our tests on 61 crystals, our DFT code and VASP agreed within 0.05 eV on a centre and 1 point on a share nine times in ten, but another choice of orbitals often changes a share by 10 to 60% of itself, and typically moves a centre by 0.1 eV, or by 0.3 for an early metal's d and 0.7 for a metal's p."}, "notes": ["Our DFT code projects the states on free atoms' orbitals, made orthogonal by Löwdin's method, and our own script averages over energy, so counts and shares are approximate.", "A shell's centre is the mean energy of the middle 80% of its filled states, over all its element's atoms, and its marks are the means around their 10% and 90% points. Its count includes its share of the bonds, so a formally empty shell has one too.", "Energies are from the Fermi level, and states are counted down to −12 eV, or −17 for Sb 5s and Sb 5p. A shell may have gaps between its marks, so its centre is a mean and needn't be a level. Weight in a distant band can pull a mark far out, and the centre too.", "Densities of states are of both spins, and are converged to about 5%, except beside narrow peaks and in dips. Those at the Fermi level are averaged over about 0.1 eV, so beside a steep edge they take in its tail.", "The rest of the states lies in shells that aren't named, such as most elements' outer s, or in no orbital, as between the atoms. Most metals' empty p shells aren't projected on, so their neighbours' counts and shares take in part of that weight.", "These states are calculated without spin–orbit coupling, which would split Sb 5p.", "The remaining notes are on the crystal's structure and ground state.", "r²SCAN puts the magnetic metals Cr, Fe and Co too low in energy beside many of their compounds, so one that has been made can seem unstable, most of all where that element is among its competing phases.", "r²SCAN can give a metal moments that are too large, or that the real one lacks, and can choose the wrong order."], "structure": {"cell": {"a": 13.119, "b": 9.258, "c": 9.252, "beta": 135.18}, "sites": [["Fe", "4e", 0.25, 0.25, 0], ["Rh", "4f", 0.25, 0.25, 0.5], ["Sb", "4i", 0.1622, 0, 0.3146], ["Sb", "4i", 0.1598, 0, 0.0006], ["Sb", "8j", 0.0038, 0.3442, 0.8427], ["Sb", "8j", 0.1564, 0.161, 0.6594]], "relaxed_in": "r²SCAN", "starting_structure": "a calculated one from the Alexandria database"}, "values": {"filled_shells": {"Fe 3d": {"electrons_per_atom": 6.9, "centre_eV": -1.88, "lower_mark_eV": -3.5, "upper_mark_eV": -0.5}, "Rh 4d": {"electrons_per_atom": 8.4, "centre_eV": -2.84, "lower_mark_eV": -4.8, "upper_mark_eV": -1.4}, "Sb 5s": {"electrons_per_atom": 1.7, "centre_eV": -9.28, "lower_mark_eV": -11.5, "upper_mark_eV": -5.0}, "Sb 5p": {"electrons_per_atom": 3.3, "centre_eV": -3.0, "lower_mark_eV": -7.0, "upper_mark_eV": -0.8}}, "states_at_the_fermi_level_per_eV_per_atom": 0.048, "mean_states_per_eV_per_atom_in_ranges_from_the_fermi_level": {"−1.5 to 0 eV": 0.72, "−0.3 to 0 eV": 0.28, "0 to 0.3 eV": 0.088, "0 to 1.5 eV": 0.35}, "shares_at_the_fermi_level_percent": {"Sb 5p": 49, "Fe 3d": 30, "Rh 4d": 8, "Sb 5s": 7, "the rest": 6}, "states_at_the_fermi_level_per_eV_per_atom_of_its_element": {"Fe 3d": 0.12, "Rh 4d": 0.029, "Sb 5s": 0.005, "Sb 5p": 0.032}}, "ground_state": {"method": "r²SCAN", "program": "our DFT code", "energy_above_hull_meV_per_atom": 26, "magnetic_order": "antiferromagnetic"}, "notes_on_the_results": {"notes": ["Within 1.5 eV of the Fermi level the density of states, per eV and atom and averaged over about 0.1 eV, is highest (1.26) at −1.40 eV. Within 1.5 eV of the Fermi level it is lowest (0.048) at the Fermi level."]}, "run_times": {"this_property": ["Our DFT code, r²SCAN single point with density of states (32 atoms, 75 k-points, 405-point k-mesh for the density of states, spin-polarised): 5.5 min on 16 vCPUs (AMD EPYC)."]}}